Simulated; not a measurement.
{"series": "infrared bands: elimination from an adsorbed fragment, as the site's atoms change (reaction: GeH₃* → GeH* + H₂(g); crystal: Si; face: (110); cover of the other sites: H; site: two bonded surface atoms)", "what_changes": "the site's atoms", "about": "These values are gathered from the members' own records, and the series may have further members that aren't given here. A pair of members is compared in the methods that have both. The methods disagree on it if two put it in opposite orders, each by more than any stated margin, and it's otherwise too close to tell if one is within that margin. Signs are counted likewise. A percentage is null where the mean size is within the margin. Agreement between methods doesn't show that they're right.", "quantities": [{"quantity": "the harmonic wavenumber of the mean M–H stretch of MH, after the step, in cm⁻¹", "methods_and_checks": ["Plane-wave PAW DFT on slabs in VASP 6.6.1, with each method's force constants at its own minimum, for the atoms around the named group alone. In the quantity's name, M stands for an added group's central atom, A for one of the face's own atoms other than C, N, O or a chalcogen, and Hal for a halogen. A mean is over r²SCAN+rVV10's modes of that motion, by our code's assignment, whatever their phase or intensity, so neither it nor a highest mode need be where a member's band peaks. The other methods' modes are matched to those. Anharmonicity, which these values lack, lowers a stretch of H by about 4%, or more if it's hydrogen-bonded. Against 31 measured bands of groups on semiconductors, r²SCAN+rVV10's wavenumbers (with anharmonicity for stretches of H, and otherwise harmonic) are a median 0.6% off, or 12 cm⁻¹, with 12 too high. 30 are within 6%, and the worst is 7% off. Of 23 differences of 20 cm⁻¹ or more between like bands, 23 have the right sign, and their median error is 30%. That passed our marks, which were a median of 2.5%, nine in ten within 6%, four signs in five, and differences to 50%."], "members": [{"member": "at two bonded surface atoms (Ge–GeH₃ and Ge–H)", "note": "Here it's the mean Ge–H stretch of GeH on two Ge. Its own record lists a doubt.", "r²SCAN+rVV10": 1921.0, "rev-vdW-DF2": 1826.0, "PBEsol": 1839.0}, {"member": "at two bonded surface atoms (Si–GeH₃ and Si–H)", "note": "Here it's the mean Ge–H stretch of GeH on Si.", "r²SCAN+rVV10": 1950.0, "rev-vdW-DF2": 1855.0, "PBEsol": 1864.0}], "agreement": {"margin": 10.0, "all methods": {"on_each_member's_sign": {"agree": 2, "disagree": 0}, "on_each_pair's_order": {"agree": 1, "disagree": 0}}, "rev-vdW-DF2 against r²SCAN+rVV10": {"on_each_member's_sign": {"agree": 2, "disagree": 0}, "on_each_pair's_order": {"agree": 1, "disagree": 0}, "mean_difference": -95.0, "mean_absolute_difference_as_percent_of_the_mean_size": 4.9, "mean_absolute_difference_in_changes_between_members_as_percent_of_their_mean_size": 0.0}, "PBEsol against r²SCAN+rVV10": {"on_each_member's_sign": {"agree": 2, "disagree": 0}, "on_each_pair's_order": {"agree": 1, "disagree": 0}, "mean_difference": -84.0, "mean_absolute_difference_as_percent_of_the_mean_size": 4.3, "mean_absolute_difference_in_changes_between_members_as_percent_of_their_mean_size": 13.8}}}]}